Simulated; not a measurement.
{"formula": "Ba2LuCu3O6", "space_group": "P4/mmm", "property": "band gap", "method": {"name": "HSE06, without phonons or spin–orbit coupling", "program": "dft", "known_error": "In our tests on nine magnetic oxides of copper, HSE06's gap was always wider than the measured one, by 1.4 eV on average."}, "notes": ["Whether the gap is direct is judged in the zone of the magnetic cell, which is twice as large as the crystal's primitive cell and folds its bands.", "The remaining notes are on the crystal's structure and ground state.", "r²SCAN binds monovalent Cu in oxides too weakly against divalent Cu and the metal, by about 0.1 eV for each Cu atom in our test against measurement. So it makes Cu₂O unstable against CuO and Cu, though the real one is stable.", "r²SCAN can choose the wrong magnetic order, or give one to a crystal that really has none."], "structure": {"cell": {"a": 3.827, "c": 11.887}, "sites": [["Ba", "2g", 0, 0, 0.3048], ["Lu", "1a", 0, 0, 0], ["Cu", "1d", 0.5, 0.5, 0.5], ["Cu", "2h", 0.5, 0.5, 0.1315], ["O", "2h", 0.5, 0.5, 0.3488], ["O", "4i", 0, 0.5, 0.1172]], "relaxed_in": "r²SCAN", "starting_structure": "a measured one from the Crystallography Open Database"}, "values": {"band_gap_eV": 2.43, "gap_type": "indirect", "least_direct_gap_eV": 3.1, "sizes_of_the_largest_moments_within_atomic_spheres_μB": {"Cu": 0.67}}, "ground_state": {"method": "r²SCAN", "program": "dft", "energy_above_hull_meV_per_atom": 1, "band_gap_eV": 0.22, "magnetic_order": "antiferromagnetic"}, "run_times": {"this_property": ["HSE06 single point with band energies (24 atoms, 18 k-points, bands at 4 k-points, spin-polarised): 76 s on 16 vCPUs (AMD EPYC)."]}}